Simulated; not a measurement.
{"kind": "the pinning of a ferroelectric domain wall by a point defect", "material": "HfO₂", "phase": "the polar orthorhombic phase (Pca2₁), with its long axis a, its polar and spacer layers of oxygen stacked along b, and its polar axis c. Its non-polar parent is taken as the cubic fluorite", "condition": "on its own relaxed lattice", "wall": "180° wall on (100), with the tetragonal pattern reversed and the polar layers in register", "domains": "B is A under the operation (a,b,−c) about a cation's site of the cubic fluorite. The tetragonal pattern is the oxygen columns' alternating shift along a.", "route": "As the wall moves, the threefold oxygens pass through the cations' plane, into the next tetrahedron along c.", "defect": "Ta in place of Hf paired with N in place of O, neutral", "site": "at (0, 0, 0) and (0.25, −0.25, 0.25) of the non-polar parent's cell. The oxygen's site has 3 cation neighbours in A and 3 in B", "method": "Plane-wave PAW DFT at 0 K, with no applied field and no zero-point energy, in our DFT code, whose builds are named with the runs below. The main method is r²SCAN+rVV10, on whose forces the structures were relaxed. The periodic cell has 192 sites and two walls, and is 42 Å long. Its vectors are held at the clean cell's, midway through a step. The defect repeats every 7.1 Å along the wall, one to 51 Å², and every energy is for that area. One wall was put at 6 places, 2.6 Å apart. At each, the defect began on its own site, wherever the switching had carried that, and its diffusion wasn't searched. Deep in a domain the defect lies 11.1 Å or more from either wall. Each time DFT relaxed it, the learned potential PET-MAD then relaxed 11 shaken copies, and DFT tried the lowest other forms that it found, and those from the wall's other places, if any. PET-MAD also relaxed up to 14 starts each time with one nearby oxygen moved by about 1 Å. DFT tried up to three low forms from those, and any like forms from the other places, short of a hop, which lowered none of the structures. Switching carries one part of the defect along, and a wall that leaves it behind wasn't calculated. A wall's stated distance leaves out any slide or lean of under a fifth of a step. At its lowest place, the host's moves and any empty site count from a clean cell whose wall lies only about there, which can shift them by 0.1 Å or more. A climbing elastic band joins each place to the next. It began on the clean wall's path, and on another too where PET-MAD found a lower one from other orders of the moving rows. The values in r²SCAN, PBEsol, LDA and HSE06 are single points on the main method's structures, stretched to each one's own lattice, which tend to agree better than separate relaxations would. Our DFT code's energies are on a shifted 2×2×1 k-mesh, at a cutoff of 540 eV (510 in HSE06). Its search for lower electronic states was on for each of those points, which were closed shells, without spin.", "numerical_checks": "For 55 cases in AlN, GaN and ZnO, a cell of 1.5 or 2 times the area, with longer columns, changed 54 bindings by 0.012 eV on average (7% of their mean size, and 0.15 eV at most, though some under 0.04 eV rose by half or more), and one by 0.22 eV, or 46% (GaN's N vacancy with a charge of +3, which took another form in the wider cell). But the barrier through the defect, less the clean wall's, fell in 46 of the 47 that have one, on average by about 100% of its mean size, and in nine enough to change its sign. For three defects in PbTiO₃, at 2.25 times the area, those two changes were 27% and 87%. For six at HfO₂'s Pbca wall, at twice the area, they were 7% and 104%, and for a charged vacancy the second changed sign. At another of HfO₂'s (010) walls three bindings fell by 8 to 38%, most for a charged vacancy that had held the wall partway through a step. So barriers, and such bindings, hold only for the cell that is named. Other walls of fluorites, and the niobates, hadn't been compared so. In 16 cases VASP's bindings on the same structures differed by 4% on average. Three times as many shaken copies changed none of 15 defects in AlN, HfO₂ and PbTiO₃ by over 1 meV, but shakes can miss a lower form altogether. Only fluorites can have had such starts, and the method says if they did. ", "series": ["The 180° wall on (100), with the tetragonal pattern reversed and the polar layers in register, moving so that the threefold oxygens pass through the cations' plane, into the next tetrahedron along c, in HfO₂, on its own relaxed lattice, with a defect at (0, 0, 0) and (0.25, −0.25, 0.25) of the non-polar parent's cell, in a supercell of 192 sites, changing the defect", "The 180° wall on (100), with the tetragonal pattern reversed and the polar layers in register, moving so that the threefold oxygens pass through the cations' plane, into the next tetrahedron along c, with Ta in place of a cation paired with N in place of O, neutral, at (0, 0, 0) and (0.25, −0.25, 0.25) of the non-polar parent's cell, in a supercell of 192 sites, changing the crystal"], "lab_check": "No measured wall energy, barrier or binding energy was found for HfO₂ or ZrO₂, so these values are unchecked. Of the first twelve 180° walls calculated in Hf₀.₅Zr₀.₅O₂, the main method's lowest is the one that is locally Pbca, which is the one that has been imaged (PMC8814215). That is a weak test, since earlier calculations agree. A preprint's line scans find more La at two of HfO₂'s walls than in the domains (arXiv:2603.15041), and our mark, set beforehand, was that La paired with a vacancy binds by over 0.05 eV at more than half of the walls. It does so at four of the six that were calculated, one of them by only 0.07 eV, and the other two give no binding, since the vacancy hops. That too is weak, as it tests only a sign, and our rule for telling a hop was settled after those runs.", "doubts": ["Some of these results are doubtful; see the notes after them."], "frame": "The wall lies in the xy plane, with the domain A above it and B below, and a step moves it upwards, so that B grows. From the non-polar parent, A's cations are shifted against its anions towards +x, and B's towards −x, and at a 90° wall both towards +z as well. A row is a line of atoms along x.", "meanings": "The binding energy is how far the lowest of the wall's places lies below the defect deep in the domain that it prefers. It's about zero or negative for a defect that repels the wall. It's counted from the named site, and another may be far lower even in a domain. The highest climb is the largest rise from any place to a later one as the wall passes, where steps beyond those calculated are taken to have the clean barrier.", "binding_energy_eV": {"r²SCAN+rVV10": 0.094, "r²SCAN": 0.109, "PBEsol": 0.089, "LDA": 0.073, "HSE06": 0.116}, "energy_deep_in_B_less_that_deep_in_A_eV": {"r²SCAN+rVV10": 0.0, "r²SCAN": 0.002, "PBEsol": 0.001, "LDA": 0.0, "HSE06": 0.002}, "clean_wall's_barrier_eV": {"r²SCAN+rVV10": 0.097, "r²SCAN": 0.09, "PBEsol": 0.103, "LDA": 0.124, "HSE06": 0.097}, "highest_climb_to_pass_the_defect_upwards_and_downwards_eV": {"r²SCAN+rVV10": [0.327, 0.279], "r²SCAN": [0.333, 0.266], "PBEsol": [0.331, 0.287], "LDA": [0.341, 0.317], "HSE06": [0.358, 0.287]}, "agreement": "The methods agree on the sign of the defect's binding energy to the wall, and span 37% of the largest value. The methods agree on the sign of the highest climb to pass the defect, in the harder direction, less the clean wall's barrier, and span 16% of the largest value.", "as_the_wall_passes": {"states": ["defect deep in A", "wall 7.2 Å below the pair's middle", "top of band 1", "wall 4.6 Å below the pair's middle", "top of band 2", "wall 2.0 Å below the pair's middle", "top of band 3", "wall 2.0 Å above the pair's middle", "top of band 4", "wall 3.3 Å above the pair's middle", "top of band 5", "wall 5.9 Å above the pair's middle", "defect deep in B"], "energies_eV": {"r²SCAN+rVV10": [0.0, -0.008, 0.082, -0.008, 0.065, -0.094, 0.233, 0.069, 0.083, -0.046, 0.079, -0.007, 0.0], "r²SCAN": [0.0, -0.009, 0.073, -0.01, 0.051, -0.109, 0.224, 0.052, 0.076, -0.042, 0.073, -0.005, 0.002], "PBEsol": [0.0, -0.007, 0.085, -0.008, 0.064, -0.089, 0.242, 0.06, 0.086, -0.045, 0.082, -0.007, 0.001], "LDA": [0.0, -0.006, 0.104, -0.006, 0.087, -0.073, 0.268, 0.081, 0.104, -0.049, 0.098, -0.008, 0.0], "HSE06": [0.0, -0.01, 0.078, -0.012, 0.052, -0.116, 0.241, 0.038, 0.075, -0.045, 0.079, -0.005, 0.002]}}, "in_r²SCAN+rVV10": {"clean_wall_energy_mJ_per_m2": 268, "single_domain": {"lattice_Å": {"a": 5.231, "b": 5.018, "c": 5.043}, "change_of_polarisation_as_the_wall_passes_by_Berry_phases_µC_per_cm2": 136.1}, "deep_in_A": {"Ta in place of Hf": {"distances_to_the_nearest_counter_ions_Å": [1.91, 1.97, 2.06, 2.09, 2.2, 2.21, 2.25, 3.37], "Bader_charge": 2.91}, "N in place of O": {"distances_to_the_nearest_counter_ions_Å": [1.91, 2.07, 2.16, 3.29], "Bader_charge": -1.61}, "from_the_first_part_to_the_second_Å": [0.6, 0.88, 1.58], "furthest_move_of_a_host_atom": "O, by 0.08 Å"}, "deep_in_B": {"Ta in place of Hf": {"distances_to_the_nearest_counter_ions_Å": [1.91, 1.97, 2.06, 2.09, 2.2, 2.21, 2.26, 3.37], "Bader_charge": 2.91}, "N in place of O": {"distances_to_the_nearest_counter_ions_Å": [1.91, 2.07, 2.16, 3.3], "Bader_charge": -1.61}, "from_the_first_part_to_the_second_Å": [-0.6, 0.88, 1.58], "furthest_move_of_a_host_atom": "O, by 0.08 Å"}, "at_the_lowest_of_the_wall's_places": {"Ta in place of Hf": {"distances_to_the_nearest_counter_ions_Å": [1.89, 1.93, 2.13, 2.14, 2.15, 2.18, 2.29, 3.27], "Bader_charge": 2.89}, "N in place of O": {"distances_to_the_nearest_counter_ions_Å": [1.89, 2.08, 2.17, 3.3], "Bader_charge": -1.6}, "from_the_first_part_to_the_second_Å": [0.6, 0.85, 1.58], "furthest_move_of_a_host_atom": "O, by 0.22 Å"}}, "from_the_last_filled_level_to_the_first_empty_one_on_the_k-mesh_deep_in_A_deep_in_B_and_at_the_lowest_place_eV": {"r²SCAN+rVV10": [3.84, 3.84, 3.97], "HSE06": [4.78, 4.78, 4.92], "with_the_walls_and_no_defect": {"r²SCAN+rVV10": 4.75, "HSE06": 5.88}}, "structure_in_r²SCAN+rVV10": {"about": "The atoms within 3.9 Å of the first-named part of the defect at the lowest of the wall's places, in Å from it.", "atoms": ["Ta 0.000 0.000 0.000", "N 0.597 0.847 1.583", "O 0.177 1.700 -0.904", "O -1.954 0.798 0.286", "O 1.330 -0.775 -1.493", "O -1.229 -1.414 1.055", "O 1.262 -1.506 0.954", "O -1.166 -1.166 -1.584", "O 3.135 0.887 0.300", "Hf 2.491 -0.060 2.123", "Hf -2.520 -0.077 2.163", "O 0.395 -3.246 -0.846", "Hf 0.010 -2.409 2.496", "Hf -2.525 -2.350 -0.443", "Hf 2.505 -2.391 -0.451", "Hf 0.235 -2.363 -2.699", "Hf -0.009 2.618 2.488", "O -0.398 0.874 -3.504", "Hf -2.538 2.627 -0.451", "O 2.264 1.788 -2.291", "Hf 2.518 2.668 -0.443", "Hf 0.193 2.652 -2.736", "Hf -2.326 -0.055 -3.044", "O 1.274 3.536 0.961", "O -1.887 1.661 2.967"]}, "notes_on_the_results": {"doubts": ["From 1 of its places all or part of the flat wall leant or moved, as it relaxed or in the search for lower forms."]}, "run_times": ["r²SCAN+rVV10 relaxation of the unit cell in our DFT code, with starts or steps proposed by the learned potential PET-MAD, and its Berry phases (12 atoms): 73 s on 8 vCPUs (AMD EPYC).", "r²SCAN+rVV10 relaxations and elastic bands of a clean wall in our DFT code, with starts or steps proposed by the learned potential PET-MAD (96 atoms): 1,931 s on 8 vCPUs (AMD EPYC).", "r²SCAN+rVV10 single points in our DFT code, with a search for lower electronic states (96 atoms): 954 s on 8 vCPUs (AMD EPYC).", "r²SCAN+rVV10 relaxations and elastic bands of the clean wall in the defect's cell, in our DFT code, with starts or steps proposed by the learned potential PET-MAD (192 atoms): 2,864 s on 32 vCPUs (AMD EPYC).", "r²SCAN+rVV10 relaxations of the defect with the wall at one place, in our DFT code, with starts or steps proposed by the learned potential PET-MAD, 8 runs (192 atoms): 291 to 1,003 s each on 16 vCPUs (AMD EPYC, Intel Xeon).", "r²SCAN+rVV10 relaxations in our DFT code, where the defect's forms at the wall's places differed, from each other's (192 atoms): 562 s on 16 vCPUs (AMD EPYC).", "a search by the learned potential PET-MAD for forms of the defect with one anion moved far, and r²SCAN+rVV10 relaxations in our DFT code of any low ones, 8 runs (192 atoms): 131 to 648 s each on 16 vCPUs (AMD EPYC, Intel Xeon).", "r²SCAN+rVV10 elastic bands of one step of the wall, in our DFT code, with starts or steps proposed by the learned potential PET-MAD, 5 runs (192 atoms): 1,673 to 4,204 s each on 16 vCPUs (AMD EPYC, Intel Xeon).", "r²SCAN+rVV10 single points in our DFT code, with a search for lower electronic states, 2 runs (192 atoms): 1,357 to 5,304 s each on 16 vCPUs (AMD EPYC, Intel Xeon).", "r²SCAN relaxation of the unit cell in our DFT code, with starts or steps proposed by the learned potential PET-MAD, and its Berry phases (12 atoms): 61 s on 8 vCPUs (AMD EPYC).", "r²SCAN single points in our DFT code, with a search for lower electronic states, 2 runs (192 atoms): 1,471 to 4,186 s each on 16 vCPUs (AMD EPYC).", "PBEsol relaxation of the unit cell in our DFT code, with starts or steps proposed by the learned potential PET-MAD, and its Berry phases (12 atoms): 63 s on 8 vCPUs (AMD EPYC).", "PBEsol single points in our DFT code, with a search for lower electronic states, 2 runs (192 atoms): 311 to 834 s each on 16 vCPUs (AMD EPYC).", "LDA relaxation of the unit cell in our DFT code, with starts or steps proposed by the learned potential PET-MAD, and its Berry phases (12 atoms): 55 s on 8 vCPUs (AMD EPYC).", "LDA single points in our DFT code, with a search for lower electronic states, 2 runs (192 atoms): 309 to 2,657 s each on 16 vCPUs (AMD EPYC).", "HSE06 relaxation of the unit cell in our DFT code, with starts or steps proposed by the learned potential PET-MAD (12 atoms): 63 s on 8 vCPUs (AMD EPYC).", "HSE06 single points in our DFT code, with a search for lower electronic states (192 atoms): 183 s on one H200.", "HSE06 single points in our DFT code, with a search for lower electronic states (192 atoms): 392 s on one H100."]}